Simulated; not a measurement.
{"formula": "TiRh5Si", "space_group": "P4/mmm", "property": "plasma frequency and Fermi velocity", "method": {"name": "r²SCAN", "program": "The DFT code and BoltzTraP2 26.3.1", "known_error": "In our tests on 28 metals, its plasma frequencies missed the measured ones by 13% in the median and were mostly too high, most of all in the magnets Fe and FeSn, at 1.7 and 2.6 times the measured."}, "notes": ["BoltzTraP2 interpolated the bands from 196 irreducible k-points. The sums over the Fermi surface are at 300 K, without spin–orbit coupling. The plasma frequency is Drude's, unscreened. All electrons are taken to have one mean free path λ, which isn't calculated. Correlations that make electrons heavier are left out."], "structure": {"cell": {"a": 3.926, "c": 6.45}, "sites": [["Ti", "1a", 0, 0, 0], ["Rh", "1c", 0.5, 0.5, 0], ["Rh", "4i", 0, 0.5, 0.2853], ["Si", "1d", 0.5, 0.5, 0.5]], "relaxed_in": "r²SCAN", "starting_structure": "a calculated one from the Alexandria database"}, "values": {"plasma_frequency_eV": 4.81, "rms_fermi_velocity_1e5_m_per_s": 4.32, "resistivity_times_mean_free_path_1e-16_ohm_m2": 9.97, "lowest_plasma_frequency_eV": 4.56, "highest_plasma_frequency_eV": 4.94, "resistivity_times_mean_free_path_along_best_axis_1e-16_ohm_m2": 9.64, "resistivity_times_mean_free_path_along_worst_axis_1e-16_ohm_m2": 10.7}, "ground_state": {"method": "r²SCAN", "program": "dft", "energy_above_hull_meV_per_atom": 70, "magnetic_order": "none"}, "notes_on_the_results": {"notes": ["The plasma frequency is 4.94 eV in the ab plane and 4.56 along c, with a root mean square of 4.81. On their own k-mesh, these sums have 0.68 states per eV and atom at the Fermi level.", "The resistivity times λ is 9.64 × 10⁻¹⁶ Ω m² in the ab plane and 10.7 along c, with a harmonic mean of 9.97."]}, "run_times": {"this_property": ["r²SCAN single point with band energies, 2 runs (7 atoms, 432 k-points): 27 s (bands at 84 k-points) and 30 s (bands at 196 k-points) on 4 vCPUs (Intel Xeon).", "r²SCAN single point with band energies (7 atoms, 432 k-points, bands at 320 k-points): 7 s on 16 vCPUs (AMD EPYC).", "BoltzTraP2, band interpolation and Boltzmann transport, 2 runs (7 atoms, 9 bands): 7 s (84 irreducible k-points) and 8 s (196 irreducible k-points) on 4 vCPUs (Intel Xeon).", "Together these used 6.7 vCPU-minutes."]}}